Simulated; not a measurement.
{"formula": "MoAlB4", "space_group": "Immm", "property": "Bader charges", "method": {"name": "r²SCAN, with Bader's analysis of the density", "program": "our DFT code", "known_error": "In our tests on over 100 crystals, our DFT code's and VASP's mean charges of an element differed by 0.01 e in the median, and by about 0.3 e at most, in perchlorates, where our DFT code's match a calculation with all the electrons."}, "notes": ["A Bader charge is not an oxidation state: in a salt it's usually smaller, and in an alloy it also counts how the atoms share the space.", "Our own script averages the atoms' charges, and gives any maximum of the density on a bond between two like atoms of a non-metal or metalloid to those atoms.", "Electrons between the atoms, as in an electride, count as an atom's unless the density has a maximum there."], "values": {"mean_charges_e": {"Mo": 0.89, "Al": 2.4, "B": -0.82}, "mean_basin_volumes_Å3": {"Mo": 12.4, "Al": 4.0, "B": 8.7}}, "structure": {"cell": {"a": 2.973, "b": 5.14, "c": 6.715}, "sites": [["Mo", "2a", 0, 0, 0], ["Al", "2c", 0.5, 0.5, 0], ["B", "8l", 0, 0.3361, 0.2448]], "relaxed_in": "r²SCAN", "starting_structure": "a calculated one from the Open Quantum Materials Database"}, "ground_state": {"method": "r²SCAN", "program": "our DFT code", "energy_above_hull_meV_per_atom": 43, "magnetic_order": "none"}, "run_times": {"this_property": ["Our DFT code, r²SCAN single point with Bader charges (6 atoms, 1,728 k-points): 21 s on 4 vCPUs (AMD EPYC)."]}}